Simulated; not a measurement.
{"formula": "V3CoRh2", "space_group": "Cmmm", "property": "magnetic ground state among collinear orders", "method": {"name": "r²SCAN", "program": "dft", "known_error": "On metals of V to Ni other than oxides and halides in our tests, it told rightly whether a magnet has a net moment or is an antiferromagnet in 82 of 96, made strong magnets' net moments 14% too large on average, and gave moments to 13 of 22 that have no magnetic order. Its competing phases and elements may have used any of our builds. Put on one zero, their energies agreed within 0.13 meV per atom in nine of ten, but about one magnetic run in fifty ended in another state."}, "notes": ["The moments are spins alone, and a site's is that within a sphere whose radius is about 0.4 of its atom's shortest bond.", "A label such as V1 counts that element's sites, in the structure's order.", "r²SCAN puts the magnetic metals Cr, Fe and Co too low in energy beside many of their compounds, so one that has been made can seem unstable, most of all where that element is among its competing phases.", "Plain r²SCAN's moments in the antiferromagnetic metals that we tested were about right where the measured ones are large, but 1 to 2 μB too high where those are about 2 μB or less. Plain r²SCAN also gives moments, small or large, to many metals that have no magnetic order."], "caution": "Some of these results are doubtful; see the notes after them.", "values": {"magnetic_order": "antiferromagnetic", "kind_of_order_is_decided_in_this_method": false, "net_moment_μB_per_formula_unit": 0.0, "site_moments_μB": {"V1": [0.52, -0.52], "V2": [0.71, -0.71, 0.59, -0.59], "Co": [1.26, -1.26], "Rh3": [0.12, -0.12]}, "list_of_orders": [{"order": "the ground state's order (spins opposed in all of the Co–V2 pairs at 2.49 Å, none at 2.56 Å, half of the Co–V1 pairs at 2.58 Å, all of the V1–V1 pairs at 3.50 Å and all at 3.59 Å)", "energy_meV_per_magnetic_atom": -9.7}, {"order": "spins opposed in all of the Co–V2 pairs at 2.49 Å, none at 2.56 Å, half of the Co–V1 pairs at 2.58 Å, none of the V1–V1 pairs at 3.50 Å and none at 3.59 Å", "energy_meV_per_magnetic_atom": -9.4}, {"order": "spins opposed in none of the Co–V2 pairs at 2.49 Å, half at 2.56 Å, none of the Co–V1 pairs at 2.58 Å, none of the V1–V1 pairs at 3.50 Å and none at 3.59 Å", "energy_meV_per_magnetic_atom": -4.7}, {"order": "spins opposed in none of the Co–V2 pairs at 2.49 Å, none at 2.56 Å, all of the Co–V1 pairs at 2.58 Å, none of the V1–V1 pairs at 3.50 Å and none at 3.59 Å", "energy_meV_per_magnetic_atom": 0}]}, "structure": {"cell": {"a": 3.834, "b": 11.464, "c": 7.076}, "sites": [["V", "4k", 0, 0, 0.2449], ["V", "8n", 0, 0.3302, 0.2397], ["Co", "4i", 0, 0.1691, 0], ["Rh", "2b", 0.5, 0, 0], ["Rh", "2c", 0.5, 0, 0.5], ["Rh", "4j", 0, 0.1664, 0.5]], "relaxed_in": "r²SCAN", "starting_structure": "a calculated one from the Alexandria database"}, "ground_state": {"method": "r²SCAN", "program": "dft", "energy_above_hull_meV_per_atom": 69}, "notes_on_the_results": {"notes": ["By their coarse meshes of k-points, the list's energies can be several meV off.", "The magnetic order is undecided, since the lowest states are too close to rank with confidence. One of them has a net moment of 0.4 μB per formula unit, and the values are for another. Spins are opposed in all of the Co–V2 pairs at 2.51 Å and in none at 2.56 Å.", "This is the lowest state found from 61 collinear starts. The list's distances and energies, per V or Co atom, are from rougher runs with fewer k-points, on the structure relaxed from parallel spins. With the two compared states relaxed and with the full k-points, this state lies 12.3 meV per V or Co atom below the state that parallel spins led to. Some spins of a parallel start turned over by themselves, so there is no relaxed parallel state to compare with. The list leaves out further states, from −3.2 up.", "In its magnetic order, a distortion shifts atoms by up to 0.01 Å, which is averaged out in the structure that is given."]}}